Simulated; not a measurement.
{"formula": "CdBe2Se3", "space_group": "Fdd2", "property": "infrared spectrum", "method": {"name": "r²SCAN, from the harmonic vibrations at Γ and the Born charges", "program": "dft", "known_error": "In our tests of r²SCAN on 200 measured infrared and Raman lines of 41 crystals, half of the frequencies were within 1.6% and nine in ten within 7%, soft ones worst, but no intensity was compared with a measurement."}, "notes": ["By symmetry, the optical modes are 17A2, seen in Raman spectra alone; and 16A1 + 18B1 + 18B2, seen in both Raman and infrared spectra.", "Only a few kinds of bond are examined in naming a mode's motion, so it may also stretch others.", "The lines are at their harmonic, transverse frequencies. Stability away from Γ wasn't calculated. Intensities are areas, averaged over directions and for a mole of the formula as it's written. A relative one has the largest as 100, and is null where symmetry forbids the line. Brackets give the direction of the field that is absorbed. Only the main shares of the kinetic energy are given.", "The remaining notes are on the crystal's structure and ground state.", "The gap in r²SCAN is typically 20 to 30% too narrow, by our tests."], "values": {"infrared_active_lines": 52, "strongest_line_cm-1": 439, "its_intensity_km_per_mol": 418, "total_intensity_km_per_mol": 2589, "highest_polar_longitudinal_frequency_cm-1": 536, "lines": [{"frequency_cm-1": 52, "symmetry": "A1 (∥ c)", "relative_intensity": 0, "raman_active": true, "kinetic_energy": "Cd 59%, Se 40%"}, {"frequency_cm-1": 53, "symmetry": "B2 (∥ b)", "relative_intensity": 0, "raman_active": true, "kinetic_energy": "Se 50%, Cd 47%"}, {"frequency_cm-1": 55, "symmetry": "B1 (∥ a)", "relative_intensity": 0, "raman_active": true, "kinetic_energy": "Cd 69%, Se 30%"}, {"frequency_cm-1": 58, "symmetry": "A2", "relative_intensity": null, "raman_active": true, "kinetic_energy": "Cd 61%, Se 38%"}, {"frequency_cm-1": 65, "symmetry": "A2", "relative_intensity": null, "raman_active": true, "kinetic_energy": "Cd 62%, Se 37%"}, {"frequency_cm-1": 65, "symmetry": "B2 (∥ b)", "relative_intensity": 0, "raman_active": true, "kinetic_energy": "Cd 59%, Se 39%"}, {"frequency_cm-1": 68, "symmetry": "B1 (∥ a)", "relative_intensity": 0, "raman_active": true, "kinetic_energy": "Cd 62%, Se 37%"}, {"frequency_cm-1": 71, "symmetry": "A1 (∥ c)", "relative_intensity": 0, "raman_active": true, "kinetic_energy": "Cd 60%, Se 38%"}, {"frequency_cm-1": 79, "symmetry": "A2", "relative_intensity": null, "raman_active": true, "kinetic_energy": "Cd 67%, Se 31%"}, {"frequency_cm-1": 87, "symmetry": "A1 (∥ c)", "relative_intensity": 2, "raman_active": true, "kinetic_energy": "Se 56%, Cd 39%"}, {"frequency_cm-1": 87, "symmetry": "B2 (∥ b)", "relative_intensity": 1, "raman_active": true, "kinetic_energy": "Se 65%, Cd 31%"}, {"frequency_cm-1": 90, "symmetry": "B1 (∥ a)", "relative_intensity": 2, "raman_active": true, "kinetic_energy": "Se 63%, Cd 32%"}, {"frequency_cm-1": 100, "symmetry": "B2 (∥ b)", "relative_intensity": 2, "raman_active": true, "kinetic_energy": "Se 66%, Cd 28%"}, {"frequency_cm-1": 111, "symmetry": "B1 (∥ a)", "relative_intensity": 0, "raman_active": true, "kinetic_energy": "Se 86%"}, {"frequency_cm-1": 111, "symmetry": "A2", "relative_intensity": null, "raman_active": true, "kinetic_energy": "Se 81%"}, {"frequency_cm-1": 114, "symmetry": "A1 (∥ c)", "relative_intensity": 2, "raman_active": true, "kinetic_energy": "Se 71%, Cd 22%"}, {"frequency_cm-1": 122, "symmetry": "A2", "relative_intensity": null, "raman_active": true, "kinetic_energy": "Se 87%"}, {"frequency_cm-1": 128, "symmetry": "B1 (∥ a)", "relative_intensity": 0, "raman_active": true, "kinetic_energy": "Se 91%"}, {"frequency_cm-1": 140, "symmetry": "A2", "relative_intensity": null, "raman_active": true, "kinetic_energy": "Se 87%"}, {"frequency_cm-1": 140, "symmetry": "B2 (∥ b)", "relative_intensity": 1, "raman_active": true, "kinetic_energy": "Se 84%"}, {"frequency_cm-1": 141, "symmetry": "B1 (∥ a)", "relative_intensity": 0, "raman_active": true, "kinetic_energy": "Se 93%"}, {"frequency_cm-1": 152, "symmetry": "B1 (∥ a)", "relative_intensity": 1, "raman_active": true, "kinetic_energy": "Se 90%"}, {"frequency_cm-1": 154, "symmetry": "A1 (∥ c)", "relative_intensity": 0, "raman_active": true, "kinetic_energy": "Se 89%"}, {"frequency_cm-1": 154, "symmetry": "B2 (∥ b)", "relative_intensity": 0, "raman_active": true, "kinetic_energy": "Se 83%"}, {"frequency_cm-1": 170, "symmetry": "B2 (∥ b)", "relative_intensity": 2, "raman_active": true, "kinetic_energy": "Se 85%"}, {"frequency_cm-1": 177, "symmetry": "A1 (∥ c)", "relative_intensity": 0, "raman_active": true, "kinetic_energy": "Se 88%"}, {"frequency_cm-1": 181, "symmetry": "B2 (∥ b)", "relative_intensity": 1, "raman_active": true, "kinetic_energy": "Se 95%"}, {"frequency_cm-1": 182, "symmetry": "A2", "relative_intensity": null, "raman_active": true, "kinetic_energy": "Se 91%"}, {"frequency_cm-1": 185, "symmetry": "B1 (∥ a)", "relative_intensity": 0, "raman_active": true, "kinetic_energy": "Se 78%, Cd 21%"}, {"frequency_cm-1": 185, "symmetry": "A1 (∥ c)", "relative_intensity": 0, "raman_active": true, "kinetic_energy": "Se 96%"}, {"frequency_cm-1": 186, "symmetry": "A2", "relative_intensity": null, "raman_active": true, "kinetic_energy": "Se 99%"}, {"frequency_cm-1": 190, "symmetry": "A1 (∥ c)", "relative_intensity": 0, "raman_active": true, "kinetic_energy": "Se 85%"}, {"frequency_cm-1": 194, "symmetry": "B1 (∥ a)", "relative_intensity": 11, "raman_active": true, "kinetic_energy": "Se 66%, Cd 33%"}, {"frequency_cm-1": 199, "symmetry": "A1 (∥ c)", "relative_intensity": 3, "raman_active": true, "kinetic_energy": "Se 84%, Cd 15%"}, {"frequency_cm-1": 199, "symmetry": "A2", "relative_intensity": null, "raman_active": true, "kinetic_energy": "Se 79%, Cd 21%"}, {"frequency_cm-1": 200, "symmetry": "B2 (∥ b)", "relative_intensity": 1, "raman_active": true, "kinetic_energy": "Se 68%, Cd 32%"}, {"frequency_cm-1": 202, "symmetry": "A2", "relative_intensity": null, "raman_active": true, "kinetic_energy": "Se 89%"}, {"frequency_cm-1": 203, "symmetry": "B1 (∥ a)", "relative_intensity": 0, "raman_active": true, "kinetic_energy": "Se 70%, Cd 30%"}, {"frequency_cm-1": 206, "symmetry": "B2 (∥ b)", "relative_intensity": 8, "raman_active": true, "kinetic_energy": "Se 79%, Cd 20%"}, {"frequency_cm-1": 209, "symmetry": "A2", "relative_intensity": null, "raman_active": true, "kinetic_energy": "Se 74%, Cd 25%"}, {"frequency_cm-1": 210, "symmetry": "B1 (∥ a)", "relative_intensity": 0, "raman_active": true, "kinetic_energy": "Se 91%"}, {"frequency_cm-1": 213, "symmetry": "A1 (∥ c)", "relative_intensity": 6, "raman_active": true, "kinetic_energy": "Se 80%, Cd 19%"}, {"frequency_cm-1": 214, "symmetry": "A2", "relative_intensity": null, "raman_active": true, "kinetic_energy": "Se 81%, Cd 18%"}, {"frequency_cm-1": 214, "symmetry": "B2 (∥ b)", "relative_intensity": 0, "raman_active": true, "kinetic_energy": "Se 87%"}, {"frequency_cm-1": 214, "symmetry": "A1 (∥ c)", "relative_intensity": 3, "raman_active": true, "kinetic_energy": "Se 81%, Cd 19%"}, {"frequency_cm-1": 360, "symmetry": "B1 (∥ a)", "relative_intensity": 56, "raman_active": true, "kinetic_energy": "Be 93%", "motion": "stretches Be–Se"}, {"frequency_cm-1": 362, "symmetry": "B2 (∥ b)", "relative_intensity": 1, "raman_active": true, "kinetic_energy": "Be 92%", "motion": "stretches Be–Se"}, {"frequency_cm-1": 381, "symmetry": "A1 (∥ c)", "relative_intensity": 2, "raman_active": true, "kinetic_energy": "Be 94%", "motion": "stretches Be–Se"}, {"frequency_cm-1": 385, "symmetry": "A2", "relative_intensity": null, "raman_active": true, "kinetic_energy": "Be 92%", "motion": "stretches Be–Se"}, {"frequency_cm-1": 389, "symmetry": "B1 (∥ a)", "relative_intensity": 22, "raman_active": true, "kinetic_energy": "Be 94%", "motion": "stretches Be–Se"}, {"frequency_cm-1": 402, "symmetry": "B2 (∥ b)", "relative_intensity": 5, "raman_active": true, "kinetic_energy": "Be 95%", "motion": "stretches Be–Se"}, {"frequency_cm-1": 409, "symmetry": "A1 (∥ c)", "relative_intensity": 29, "raman_active": true, "kinetic_energy": "Be 94%", "motion": "stretches Be–Se"}, {"frequency_cm-1": 414, "symmetry": "B1 (∥ a)", "relative_intensity": 21, "raman_active": true, "kinetic_energy": "Be 92%", "motion": "stretches Be–Se"}, {"frequency_cm-1": 428, "symmetry": "B2 (∥ b)", "relative_intensity": 77, "raman_active": true, "kinetic_energy": "Be 93%", "motion": "stretches Be–Se"}, {"frequency_cm-1": 434, "symmetry": "A2", "relative_intensity": null, "raman_active": true, "kinetic_energy": "Be 94%", "motion": "stretches Be–Se"}, {"frequency_cm-1": 439, "symmetry": "A1 (∥ c)", "relative_intensity": 100, "raman_active": true, "kinetic_energy": "Be 92%", "motion": "stretches Be–Se"}, {"frequency_cm-1": 448, "symmetry": "B1 (∥ a)", "relative_intensity": 35, "raman_active": true, "kinetic_energy": "Be 96%", "motion": "stretches Be–Se"}, {"frequency_cm-1": 456, "symmetry": "B2 (∥ b)", "relative_intensity": 19, "raman_active": true, "kinetic_energy": "Be 98%", "motion": "stretches Be–Se"}, {"frequency_cm-1": 469, "symmetry": "B2 (∥ b)", "relative_intensity": 44, "raman_active": true, "kinetic_energy": "Be 94%", "motion": "stretches Be–Se"}, {"frequency_cm-1": 474, "symmetry": "A2", "relative_intensity": null, "raman_active": true, "kinetic_energy": "Be 94%", "motion": "stretches Be–Se"}, {"frequency_cm-1": 476, "symmetry": "B1 (∥ a)", "relative_intensity": 4, "raman_active": true, "kinetic_energy": "Be 94%", "motion": "stretches Be–Se"}, {"frequency_cm-1": 479, "symmetry": "A1 (∥ c)", "relative_intensity": 52, "raman_active": true, "kinetic_energy": "Be 95%", "motion": "stretches Be–Se"}, {"frequency_cm-1": 484, "symmetry": "A2", "relative_intensity": null, "raman_active": true, "kinetic_energy": "Be 94%", "motion": "stretches Be–Se"}, {"frequency_cm-1": 494, "symmetry": "B1 (∥ a)", "relative_intensity": 47, "raman_active": true, "kinetic_energy": "Be 95%", "motion": "stretches Be–Se"}, {"frequency_cm-1": 496, "symmetry": "B2 (∥ b)", "relative_intensity": 0, "raman_active": true, "kinetic_energy": "Be 96%", "motion": "stretches Be–Se"}, {"frequency_cm-1": 504, "symmetry": "A1 (∥ c)", "relative_intensity": 5, "raman_active": true, "kinetic_energy": "Be 97%", "motion": "stretches Be–Se"}, {"frequency_cm-1": 509, "symmetry": "B2 (∥ b)", "relative_intensity": 43, "raman_active": true, "kinetic_energy": "Be 97%", "motion": "stretches Be–Se"}, {"frequency_cm-1": 524, "symmetry": "A2", "relative_intensity": null, "raman_active": true, "kinetic_energy": "Be 98%", "motion": "stretches Be–Se"}, {"frequency_cm-1": 531, "symmetry": "B1 (∥ a)", "relative_intensity": 6, "raman_active": true, "kinetic_energy": "Be 95%", "motion": "stretches Be–Se"}]}, "structure": {"cell": {"a": 7.817, "b": 23.376, "c": 10.769}, "sites": [["Cd", "16b", 0.0056, 0.172, 0], ["Be", "8a", 0, 0, 0.0007], ["Be", "8a", 0, 0, 0.4989], ["Be", "16b", 0.0016, 0.1649, 0.4972], ["Se", "16b", 0.0033, 0.2635, 0.1389], ["Se", "16b", 0.0268, 0.4243, 0.6218], ["Se", "16b", 0.0283, 0.082, 0.6102]], "relaxed_in": "r²SCAN", "starting_structure": "a calculated one from the Alexandria database"}, "ground_state": {"method": "r²SCAN", "program": "dft", "energy_above_hull_meV_per_atom": 52, "magnetic_order": "none"}, "notes_on_the_results": {"notes": ["The Born charges, as means over directions and each element's atoms, are 2.12 for Cd, 1.78 for Be and −1.89 for Se."]}, "run_times": {"this_property": ["r²SCAN DFPT Γ-point phonons, permittivity and Born charges with their ground state (24 atoms, 32 k-points, further k-points of its own for the field's response): 3.4 min on 16 vCPUs (AMD EPYC)."]}}